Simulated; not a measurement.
{"formula": "W3MoTe4Se4", "space_group": "P3m1", "property": "effective masses", "method": {"name": "r²SCAN+rVV10 without spin–orbit coupling or phonons, as the bare bands' conductivity masses, averaged over each edge's carriers at 300 K", "program": "The DFT code and BoltzTraP2 26.3.1", "known_error": "In our tests against HSE06 with spin–orbit coupling, r²SCAN's mean masses were 8% off for the electrons of 12 semiconductors and 13% off for the holes of nine, which were mostly too light."}, "notes": ["A carrier's mass is the harmonic mean over directions.", "The distance to the next band is the least at one k-point, among the states within 0.1 eV of the edge.", "Spin–orbit coupling on its heavy atoms can change the masses markedly.", "Values are capped at 50 mₑ. A heavier mass is only rough, and the interpolation's noise can make it far too light.", "The remaining notes are on the crystal's structure and ground state.", "Without spin–orbit coupling, a narrow gap in r²SCAN+rVV10 of a compound of Sb, Te, Hg or Tl can be too wide as well as too narrow.", "With spin–orbit coupling a gap in r²SCAN+rVV10 is usually too narrow, so it needn't be nearer the real one than the gap without."], "structure": {"cell": {"a": 3.412, "c": 27.417}, "sites": [["W", "1a", 0, 0, 0], ["W", "1a", 0, 0, 0.4862], ["W", "1b", "1/3", "2/3", 0.2363], ["Mo", "1b", "1/3", "2/3", 0.75], ["Te", "1a", 0, 0, 0.6828], ["Te", "1a", 0, 0, 0.8173], ["Te", "1b", "1/3", "2/3", 0.4187], ["Te", "1b", "1/3", "2/3", 0.5537], ["Se", "1a", 0, 0, 0.1769], ["Se", "1a", 0, 0, 0.2956], ["Se", "1b", "1/3", "2/3", 0.0593], ["Se", "1b", "1/3", "2/3", 0.9406]], "relaxed_in": "r²SCAN+rVV10", "starting_structure": "a calculated one from the Alexandria database"}, "values": {"electron_mass_mₑ": 0.47, "electron_masses_by_direction_mₑ": {"in the ab plane": 0.31, "along c": "over 50"}, "electron_density_of_states_mass_mₑ": 1.5, "effective_density_of_conduction_states_at_300_K_per_cm3": 4.4e+19, "conduction_bottom_at": "K", "distance_to_the_next_conduction_band_eV": 0.0, "hole_mass_mₑ": 0.9, "hole_masses_by_direction_mₑ": {"in the ab plane": 0.6, "along c": "over 50"}, "hole_density_of_states_mass_mₑ": 1.4, "effective_density_of_valence_states_at_300_K_per_cm3": 4.3e+19, "valence_top_at": "K", "distance_to_the_next_valence_band_eV": 0.15}, "ground_state": {"method": "r²SCAN+rVV10", "program": "dft", "energy_above_hull_meV_per_atom": 42, "magnetic_order": "none"}, "notes_on_the_results": {"notes": ["Electrons, whose edge lies at K: 0.31 mₑ in the ab plane and over 7800 along c, with a harmonic mean of 0.47. Their density-of-states mass, with all bands and valleys, is 1.45 mₑ. Two bands meet at the edge.", "Holes, whose edge lies at K: 0.60 mₑ in the ab plane and 720 along c, with a harmonic mean of 0.90. Their density-of-states mass, with all bands and valleys, is 1.42 mₑ. At the edge's own wavevector, the next band lies 0.18 eV lower. Among the states within 0.1 eV of the edge, that vertical distance falls to about 0.15 eV."]}, "run_times": {"this_property": ["r²SCAN+rVV10 single point with band energies, 5 runs (12 atoms, 144 k-points): from 11 s (bands at 27 k-points) to 83 s (bands at 320 k-points) on 16 vCPUs (AMD EPYC), summing to 3.4 min.", "r²SCAN+rVV10 single point with band energies (12 atoms, 144 k-points, bands at 1 k-point): 20 s on 4 vCPUs (AMD EPYC).", "BoltzTraP2, band interpolation and Boltzmann transport (12 atoms, 5 bands, 161 irreducible k-points): 5 s on 4 vCPUs (Intel Xeon).", "Together these used 55 vCPU-minutes."]}}